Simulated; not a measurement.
{"what": "Modifying a surface, as before an etch: added S, on bare Pd(111)", "coverage": "9 S atoms in the cell, which is 11.4 per nm², or 3/4 for each (1×1) cell of the unreconstructed face", "series": "The coverage changes, through 1, 3, 4, 6, 9 and 12 in the cell.", "method": "Plane-wave PAW DFT in our DFT code, with a smooth cutoff centred on 570 eV, a shifted 4×4 mesh, a dipole correction, and Gaussian smearing of 0.2 eV, extrapolated to zero. Slabs and gases were relaxed in r²SCAN+rVV10. RPBE and rev-vdW-DF2 are single points on the r²SCAN+rVV10 structures and lattice, and of those only rev-vdW-DF2 has dispersion. The cell keeps the untreated lattice, so a modified layer can be strained. Energies have no zero-point, thermal or spin–orbit terms, and none is a barrier. Each slab's energy had a search for lower electronic states, spin-polarised ones included. Each gas is the lowest of a few shapes, in each functional's own lowest spin, which needn't be the measured ground state.", "starting_surface": "Pd₆₀, over 78.6 Å². The slab was cut from the bulk crystal, with 5 atomic layers. The lowest 2 are held at the bulk's places.", "search": "Basin hopping with short anneals, on the learned potentials PET-MAD-XS and PET-MAD-S (1.6), which have no spin, tried 8,941 structures, with the added atoms on the surface, in its bonds and beneath it. From the lowest, 400 more were tried on another learned potential. The lowest structures on like materials, at a lower coverage (repeated at other sites) and with other added elements were also tried here, first on a learned potential. The surface's own atoms could move, but none was added or lost. A structure didn't count if a molecule had come off, if two like added atoms had bonded, if one lay among the held atoms, or if it stood over 6 Å above the starting top. DFT calculated 20 of them and relaxed 8, with PET-MAD-S choosing the optimiser's steps. The lowest in this cell needn't be the real surface's form, nor one that it can reach.", "known_errors": "This kind's check against measurements passed for structures, and missed for energies and levels. In r²SCAN+rVV10, 25 bond lengths of adatoms on metals, Si and Ge were off by a mean 1.3% (0.03 Å), and the commonest site was right in all 30 layers, though for I on Ni(100) the lowest structure was a rebuilt one, and not the measured overlayer. It overbound H, O, Cl and I on metals by a mean 12% of the bond to the free atom (0.41 eV in 14 cases, against a mark of 8%), and by 28% in the four with a halogen. On those 14, rev-vdW-DF2 erred by 12% and RPBE by 5%. They take the lowest calculated coverage, which can be below the measured one. In r²SCAN+rVV10, eight changes of a work function, ionisation energy or electron affinity were off by a mean 38% (0.51 eV, against a mark of 25%), and 11 of 12 measured signs were right. The largest error was 87% (2.6 eV), for O on diamond, where the search found a rebuilt layer that the real surface needn't have. Against nine measured enthalpies of reactions among main-group gases, the bare electronic energies were off by a mean 2% (0.16 eV) in r²SCAN+rVV10, 8% in RPBE, 5% in rev-vdW-DF2 and 2% in HSE06. Against four of tungsten's fluorides, which also lack spin–orbit coupling, r²SCAN+rVV10 overbound by a mean 7% (0.9 eV). Removal energies haven't been checked against measurements, and aren't etch rates. They can jump by several eV between coverages, with how well the hole heals. Of about 1,600 whose remaining atoms another calculation also reached, a fifth were over 10% lower with the rest in its lowest known form. RPBE's removal energies can be far below the others'. In one test each on Si, TiN and HfO₂, relaxing the slabs in RPBE at its own volume raised them by 1, 5 and 19% (up to 0.65 eV), which closed under a fifth of that difference. A second search, twice as hard and from another seed, ended over 0.05 eV a cell above or below the first in 3 of 78 plain overlayers, and in 33 of 76 rebuilt layers. Those 33 differed by a median 3% of the mean reaction energy (0.04 eV), and four by over 10%. On the same structures and one k-point, VASP differed from our DFT code by a mean 0.7% in both 173 reaction energies (0.01 eV) and 100 removal energies (0.03 eV). Lower structures can still have been missed. A rebuilt layer's shift of levels depends on the structure that its search ended in, which all the methods share. In 76 such layers a second search moved it by a mean 22% (0.24 eV) in r²SCAN+rVV10, and by up to 2 eV, with a change of sign. It moved 78 plain overlayers' shifts by a mean 4%, and seven of those by 0.05 to 0.5 eV.", "doubts": ["Some of these results are doubtful; see the notes after them."], "lowest_structure_in_r²SCAN+rVV10": "Back bonds broken in the cell: 30. Added atoms that lie beneath a neighbour: 4. Atoms other than H, N, O, S and halogens that lie over 1.2 Å from the starting places that they best match: 10 Pd (up to 2.2 Å; 6 lifted by over 1.5 Å, and at most 2.2). With so many moved, another matching of the atoms could give far fewer broken and new bonds. New bonds among the surface's own atoms: 7 Pd–Pd.", "reaction_energies_eV (negative is downhill)": [{"reaction": "1/2 S₂(g) → S(surface)", "mean_from_the_starting_surface": {"r²SCAN+rVV10": -1.92, "RPBE": -1.31, "rev-vdW-DF2": -1.84}, "methods_on_its_sign": "they agree", "mean_from_6_to_9_in_the_cell": {"r²SCAN+rVV10": -1.68, "RPBE": -1.1, "rev-vdW-DF2": -1.55}}, {"reaction": "S(g) → S(surface)", "mean_from_the_starting_surface": {"r²SCAN+rVV10": -4.35, "RPBE": -3.65, "rev-vdW-DF2": -4.3}, "methods_on_its_sign": "they agree"}, {"reaction": "H₂S(g) → S(surface) + H₂(g)", "mean_from_the_starting_surface": {"r²SCAN+rVV10": -1.11, "RPBE": -0.54, "rev-vdW-DF2": -1.07}, "methods_on_its_sign": "they agree"}], "taking_off_an_atom": {"about": "The energy to take one atom of the surface into the gas, alone or with ligands from within 5 Å. PET-MAD-S ranked up to 12 unlike atoms that have enough within that reach, mostly with only their own and the nearest others, and DFT relaxed what the easiest of those left behind. That had no further search, so each value is an upper bound on its reaction's energy in this cell. A lone atom was taken from a modified site. Bonds and moves are net changes, since a like atom can drop into the hole. Only these products were tried.", "from_this_surface": [{"leaves_as": "Pd(g)", "its_unpaired_electrons_in_r²SCAN+rVV10": 0, "energy_eV": {"r²SCAN+rVV10": 4.99, "RPBE": 3.3, "rev-vdW-DF2": 4.44}, "methods_on_the_sign": "they agree", "bonds_cut": {"Pd–Pd": 7, "Pd–S": 2}, "net_bonds_gained_by_the_rest": {"Pd–Pd": -1, "Pd–S": 4}, "atoms_tried": 12, "largest_move_of_the_rest_Å": 1.1, "doubts": ["Some of these results are doubtful; see the notes after them."], "notes_on_the_results": {"doubts": ["It's magnetic in r²SCAN+rVV10 (8.3 μB over all atoms) but hardly or not at all in RPBE, so that may be r²SCAN's known excess of magnetism.", "In r²SCAN+rVV10 the program warned of: unconfirmed state.", "In RPBE the program warned of: unconfirmed state.", "In rev-vdW-DF2 the program warned of: unconfirmed state."]}}], "from_the_starting_surface": [{"leaves_as": "Pd(g)", "its_unpaired_electrons_in_r²SCAN+rVV10": 0, "energy_eV": {"r²SCAN+rVV10": 5.48, "RPBE": 3.9, "rev-vdW-DF2": 4.99}, "methods_on_the_sign": "they agree", "bonds_cut": {"Pd–Pd": 9}, "atoms_tried": 1, "largest_move_of_the_rest_Å": 0.06, "doubts": ["Some of these results are doubtful; see the notes after them."], "notes_on_the_results": {"doubts": ["It's magnetic in r²SCAN+rVV10 (23.8 μB over all atoms) but hardly or not at all in RPBE, so that may be r²SCAN's known excess of magnetism.", "In r²SCAN+rVV10 the program warned of: unconfirmed state.", "In RPBE the program warned of: unconfirmed state.", "In rev-vdW-DF2 the program warned of: unconfirmed state."]}}]}, "the_modified_layer": {"about": "All in r²SCAN+rVV10, as means over each group. For the surface's own atoms, two numbers are the values before and after the modification. Bonds are judged by distance. A back bond joins two of the starting surface's atoms, other than H and terminal groups, and counts as broken once it's 25% longer or another atom has gone into it. ICOHP (more negative for a stronger covalent bond, and not a bond energy) and the bond order ICOBI come from our DFT code's own, still provisional projection, and compare only between bonds of the same elements. Bader's charges are left out where their basins are in doubt. Löwdin's depend on the projection, and show only trends.", "added_atoms": [{"atoms": "4 S, bonded to 4 Pd", "height_over_those_Å": 1.1, "Bader_charge_e": -0.28, "Löwdin_charge_e": -0.2, "S–Pd": {"length_Å": 2.31, "range_Å": [2.27, 2.36], "ICOHP_eV": -2.56, "ICOBI": 0.39}}, {"atoms": "2 S, bonded to 6 Pd, with at least one of those over 0.6 Å above it", "height_over_those_Å": -0.03, "Bader_charge_e": -0.24, "Löwdin_charge_e": -0.03, "S–Pd": {"length_Å": 2.349, "range_Å": [2.24, 2.57], "ICOHP_eV": -2.16, "ICOBI": 0.3}}, {"atoms": "1 S, bonded to 7 Pd, with at least one of those over 0.6 Å above it", "height_over_those_Å": 0.1, "Bader_charge_e": -0.33, "Löwdin_charge_e": -0.12, "S–Pd": {"length_Å": 2.381, "range_Å": [2.3, 2.44], "ICOHP_eV": -1.95, "ICOBI": 0.26}}, {"atoms": "1 S, bonded to 3 Pd", "height_over_those_Å": 1.25, "Bader_charge_e": -0.25, "Löwdin_charge_e": -0.21, "S–Pd": {"length_Å": 2.274, "ICOHP_eV": -2.87, "ICOBI": 0.45}}, {"atoms": "1 S, bonded to 5 Pd, with at least one of those over 0.6 Å above it", "height_over_those_Å": 0.06, "Bader_charge_e": -0.18, "Löwdin_charge_e": 0.02, "S–Pd": {"length_Å": 2.256, "range_Å": [2.2, 2.3], "ICOHP_eV": -2.65, "ICOBI": 0.36}}], "lowest_and_highest_added_atom_over_the_starting_top_Å": [-2.67, 2.55], "mean_distance_to_the_nearest_like_added_atom_Å": {"S": 3.47}, "the_surface's_atoms": [{"atoms": "14 Pd, bonded to 1 S of the added atoms", "rise_Å": 0.14, "Bader_charge_e": [0.01, 0.05], "change_of_Löwdin_charge_e": 0.04, "size_of_the_Hirshfeld_moment_μB": [0.42, 0.04], "back_bonds_an_atom": {"before": 11.4, "kept": 10.0, "broken": 1.4, "new": {"Pd": 0.3}}, "kept_back_bonds": {"to": "Pd", "length_Å": [2.75, 2.81], "ICOHP_eV": [-0.87, -0.76], "ICOBI": [0.146, 0.129]}}, {"atoms": "3 lifted Pd, bonded to 1 S of the added atoms", "rise_Å": 1.65, "Bader_charge_e": [0.03, 0.07], "change_of_Löwdin_charge_e": 0.01, "size_of_the_Hirshfeld_moment_μB": [0.44, 0], "back_bonds_an_atom": {"before": 12.0, "kept": 8.7, "broken": 3.3, "new": {"Pd": 2.0}}, "kept_back_bonds": {"to": "Pd", "length_Å": [2.754, 2.965], "ICOHP_eV": [-0.85, -0.58], "ICOBI": [0.143, 0.108]}}, {"atoms": "7 Pd, bonded to 2 S of the added atoms", "rise_Å": 0.44, "Bader_charge_e": [-0.01, 0.12], "change_of_Löwdin_charge_e": 0.14, "size_of_the_Hirshfeld_moment_μB": [0.39, 0.01], "back_bonds_an_atom": {"before": 10.3, "kept": 8.1, "broken": 2.1, "new": {"Pd": 0.4}}, "kept_back_bonds": {"to": "Pd", "length_Å": [2.753, 2.841], "ICOHP_eV": [-0.88, -0.69], "ICOBI": [0.156, 0.125]}}, {"atoms": "3 lifted Pd, bonded to 2 S of the added atoms", "rise_Å": 1.92, "Bader_charge_e": [-0.04, 0.15], "change_of_Löwdin_charge_e": 0.2, "size_of_the_Hirshfeld_moment_μB": [0.35, 0], "back_bonds_an_atom": {"before": 9.0, "kept": 6.3, "broken": 2.7}, "kept_back_bonds": {"to": "Pd", "length_Å": [2.753, 2.829], "ICOHP_eV": [-0.93, -0.66], "ICOBI": [0.174, 0.134]}}, {"atoms": "2 Pd, bonded to 3 S of the added atoms", "rise_Å": 1.4, "Bader_charge_e": [-0.04, 0.22], "change_of_Löwdin_charge_e": 0.27, "size_of_the_Hirshfeld_moment_μB": [0.35, 0], "back_bonds_an_atom": {"before": 9.0, "kept": 6.5, "broken": 2.5, "new": {"Pd": 0.5}}, "kept_back_bonds": {"to": "Pd", "length_Å": [2.753, 2.919], "ICOHP_eV": [-0.93, -0.51], "ICOBI": [0.174, 0.107]}}], "broken_back_bonds_in_the_cell": 30, "the_cell's_net_and_summed_absolute_moments_μB": {"before": [24.22, 24.2], "after": [9.17, 9.1], "note": "7.3 of that last sum lies on the held atoms at the slab's back, and not in the modified layer."}}, "levels_eV": {"work_function_before_and_after": {"r²SCAN+rVV10": [5.26, 5.29], "RPBE": [5.03, 5.0], "rev-vdW-DF2": [5.5, 5.34]}, "its_change": {"r²SCAN+rVV10": 0.04, "RPBE": -0.02, "rev-vdW-DF2": -0.16}}, "other_structures": {"others_that_r²SCAN+rVV10_relaxed_to_within_0.01_to_0.2_eV_a_cell": 1, "some_with_other_sites_or_bonds (which needn't be the next lowest)": [{"r²SCAN+rVV10_energy_above_this_one_eV_a_cell": 0.19, "added_atoms": "3 S bonded to 6 Pd, with at least one of those over 0.6 Å above it; 2 S bonded to 4 Pd; 2 S bonded to 5 Pd; 2 S bonded to 5 Pd, with at least one of those over 0.6 Å above it. Broken bonds of the surface's own: 35. New ones: 10."}]}, "structure": {"about": "Relaxed in r²SCAN+rVV10, in Cartesian Å, and without its 24 deepest atoms.", "cell": [[9.529, 0.0, 0.0], [-4.765, 8.253, 0.0], [0.0, 0.0, 28.0]], "added": ["S 1.64 4.87 13.53", "S 4.98 4.38 13.51", "S -1.53 3.32 13.47", "S 5.06 7.74 13.37", "S -0.14 8.00 12.44", "S 1.97 2.33 10.70", "S 2.25 5.32 8.41", "S 5.88 4.79 8.32", "S 8.05 2.13 8.31"], "others": ["Pd 8.21 1.08 13.13", "Pd 3.09 6.60 13.01", "Pd 5.96 2.56 12.56", "Pd 0.56 3.09 12.47", "Pd 3.22 3.68 12.29", "Pd 5.57 5.94 11.94", "Pd 0.60 5.91 11.77", "Pd -1.72 4.55 11.54", "Pd 0.78 0.42 11.31", "Pd 6.48 0.11 11.20", "Pd -1.71 7.17 11.01", "Pd 4.07 1.42 10.94", "Pd 8.16 2.14 10.55", "Pd 3.27 5.86 10.33", "Pd 5.42 3.79 10.23", "Pd 0.69 4.10 9.65", "Pd -3.88 6.88 9.13", "Pd 0.72 6.91 8.97", "Pd -1.56 5.46 8.92", "Pd 3.27 8.15 8.88", "Pd 3.20 2.96 8.80", "Pd 5.72 1.48 8.77", "Pd 0.82 1.41 8.76", "Pd 3.24 0.14 8.65", "Pd 2.38 6.85 6.58", "Pd -0.03 5.52 6.56", "Pd -0.01 2.77 6.55", "Pd 4.75 2.77 6.53", "Pd -2.36 6.91 6.53", "Pd -4.72 8.24 6.52", "Pd 7.15 4.13 6.52", "Pd 4.76 5.54 6.51", "Pd 4.78 0.01 6.49", "Pd 2.33 4.12 6.48", "Pd 2.39 1.40 6.46", "Pd 7.14 1.31 6.42"]}, "notes_on_the_results": {"doubts": ["It's magnetic in r²SCAN+rVV10 (9.1 μB over all atoms) but hardly or not at all in RPBE, so that may be r²SCAN's known excess of magnetism.", "In r²SCAN+rVV10 the program warned of: unconfirmed state.", "In RPBE the program warned of: unconfirmed state.", "In rev-vdW-DF2 the program warned of: unconfirmed state.", "Of the starting surface: It's magnetic in r²SCAN+rVV10 (24.2 μB over all atoms) but hardly or not at all in RPBE, so that may be r²SCAN's known excess of magnetism."]}, "run_times": ["r²SCAN+rVV10 relaxation of the starting surface in our DFT code, with other functionals' single points (60 atoms): 1,795 s on 16 vCPUs (AMD EPYC).", "r²SCAN+rVV10 relaxations of a gas in our DFT code, with other functionals' single points, 5 runs (1 to 3 atoms): 29 to 671 s each on 8 vCPUs (AMD EPYC).", "relaxations with the treatment undone, on the learned potential PET-MAD-S (1.6): 21 s on 32 vCPUs (AMD EPYC 9755).", "r²SCAN+rVV10 relaxations of the surfaces that products leave behind, in our DFT code, with other functionals' single points, 2 runs (59 to 68 atoms): 1,076 to 3,668 s each on 32 vCPUs (AMD EPYC, AMD EPYC 9755).", "basin hopping on the learned potentials PET-MAD-XS and PET-MAD-S (1.6), 2 runs (69 atoms): 984 to 1,022 s each on 16 vCPUs (AMD EPYC, Intel Xeon).", "random changes to structures, with no calculation, 2 runs: 7 to 8 s each on 4 vCPUs (AMD EPYC).", "relaxations with a learned potential, and not DFT, 3 runs (69 atoms): 1 to 52 s each on one shared H100.", "r²SCAN+rVV10 relaxations of a coverage's candidates in our DFT code, with other functionals' single points (69 atoms): 15,189 s on 32 vCPUs (AMD EPYC 9755)."]}